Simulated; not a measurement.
{"material": "TaIr on AlGaN₂(0001)", "family": "contacts to nitride semiconductors", "design": {"semiconductor": "AlGaN2", "face": "(0001)", "contact": "TaIr"}, "name": "TaIr on AlGaN₂(0001)", "semiconductor": "AlGaN2", "semiconductor_face": "(0001)", "contact": "TaIr", "contact_structure": "relaxed from COD 1523600", "contact_space_group": "Pmma", "spin": "none, so any magnetic order is left out", "terminating_element": null, "segregated_element": null, "method": "Periodic cells of alternating semiconductor and contact, each with two interfaces and its own orientation of the contact, which takes the strain. The learned potential PET-MAD chose each cell's endings and arrangement. Our DFT code then relaxed all but the semiconductor's middle in r²SCAN (PAW, 480 eV). A barrier joins r²SCAN's Fermi level to the bulk's HSE06 band edges through the electrostatic potential in that middle, with spin–orbit coupling in the valence edge. It is the named face's, and the interface energy is the mean of that face's and the opposite one's. The interface energy is against the bulk semiconductor and the strained contact, whose strain energy is the learned potential's, at the chemical potentials given, which are in the middle of any range that is left free, and against the pure element for any added atoms. That with no reservoir has each cell at the potentials that favour it least, of those that the two crystals allow with the difference between the two mixed elements held as given. A relaxation has settled once its forces are under 0.12 eV/Å and the next step promises under 0.03 eV, or once they are under 0.35 eV/Å and two steps have gained under 0.03 eV.", "check_against_measurements": {"summary": "This method failed its comparison with measurements on such contacts. Against published electron barriers of 13 contacts on GaN and AlN, it was 1.16 eV off (root mean square), though studies of n-type and p-type layers differ by more than that among themselves. Within one study, the difference between two contacts was 1.00 eV off, which is worse than the 0.42 eV of predicting none. AlGaN₂, BN, most compounds and interface energies are unchecked. That comparison came before the search was made to favour stoichiometric faces, and a rerun of most of its cases was still worse than predicting none. The calculated gaps of GaN and AlN are 3.15 and 5.61 eV, against a measured 3.43 (Liu et al., MRS Proceedings) and 6.02 (Physical Review B 82, 075208, 2010). So these values are this method's, and aren't known to be a real contact's.", "properties": {}}, "notes": ["with one cell, the barrier is that of the arrangement found, and another search could give a different one", "across this face the ordered alloy is a stack of pure planes, and each face is tried with only three of its four endings, so which parent compound's layer the contact meets, and a surplus of up to a plane, needn't be a preference", "on this polar face the barrier is rough, as the potential's slope in the semiconductor's middle is followed in a straight line to the face", "every interface is clean and at 0 K; the search lets the outer 3 to 4 Å of each crystal mix, which for a reactive metal can take up most or all of the contact, as that may be only 11 Å thick", "the search is short and can miss the lowest arrangement, and the barriers have no image lowering or band bending", "the k-mesh is shifted to leave out the zone's centre, so states at a band's very edge aren't sampled; a negative barrier means that the Fermi level lies in the band, and its size is rough", "VASP supplied the band edges' small steps from the k-mesh to the true extrema, and the spin–orbit shift", "the two mixed elements' chemical potentials differ as the energies of formation of AlN and GaN do, or as nearly as the contact allows", "in choosing the cells, any more or less N than a stoichiometric face has was priced at whichever end of the semiconductor's range of chemical potentials favours it least", "AlGaN₂ is an ordered crystal, which stands for the alloy with equal parts", "the search could add or remove outer atoms, so the element that meets the contact needn't be the one that usually ends this face"], "electron_barrier_eV": 1.65, "hole_barrier_eV": 2.54, "hse06_band_gap_eV": 4.18, "interface_energy_J_per_m2": 1.72, "interface_energy_with_no_reservoir_J_per_m2": 1.72, "values_are": "means over the cells", "cells_without_a_result": 0, "barrier_standard_error_eV": 0.27, "barrier_standard_error_is": "from the 0.27 eV by which such a contact's cells usually scatter", "chemical_potentials_against_the_elements_eV": {"Al": -2.6, "Ga": -0.65, "N": -0.65, "Ta": -0.64, "Ir": -0.64}, "cells": [{"contact_face": "(100)", "contact_strains_percent": [-2.2, -4.8], "area_angstrom2": 25.7, "formula": "Al12Ga15Ir12N27Ta12", "electron_barrier_eV": 1.65, "hole_barrier_eV": 2.54, "interface_energy_J_per_m2": 1.72, "rough_electron_barrier_at_the_opposite_face_eV": 1.57, "k_mesh": [6, 6, 1], "largest_force_eV_per_angstrom": 0.189, "relaxation_settled": true, "thickest_mixed_layer_angstrom": 0.0, "contact_atoms": 24, "contact_atoms_over_3.6_angstrom_from_the_semiconductors": 16, "structure_from_the_learned_potential": {"lattice_angstrom": [[0.0, 5.448, 0.0], [-4.718, -2.724, 0.0], [1.881, 1.974, 38.018]], "species": ["Ta", "Ta", "Ir", "Ir", "Ir", "Ir", "Ta", "Ta", "N", "N", "N", "Ga", "Ga", "Ga", "N", "N", "N", "Al", "Al", "Al", "N", "N", "N", "Ga", "Ga", "Ga", "N", "N", "N", "Al", "Al", "Al", "N", "N", "N", "Ga", "Ga", "Ga", "N", "N", "N", "Al", "Al", "Al", "N", "N", "N", "Ga", "Ga", "Ga", "Al", "N", "N", "N", "Al", "Al", "N", "N", "Ga", "N", "Ga", "Ga", "Ta", "Ta", "Ir", "Ir", "Ir", "Ir", "Ta", "Ta", "Ta", "Ta", "Ir", "Ir", "Ir", "Ir", "Ta", "Ta"], "cartesian_positions_angstrom": [[-3.088, -0.901, -15.429], [-0.739, 0.478, -15.431], [-0.645, 3.246, -14.846], [-3.041, 1.862, -14.867], [-4.207, -1.565, -13.132], [-1.874, -0.159, -13.133], [-1.806, 2.578, -12.533], [-4.166, 1.21, -12.291], [-1.577, 2.719, -10.504], [-3.204, 0.102, -10.562], [-4.657, 2.618, -10.564], [-4.686, -0.972, -9.932], [-1.609, -0.852, -9.933], [-3.125, 1.826, -9.703], [0.002, 1.801, -7.948], [-1.583, -0.9, -7.949], [-3.138, 1.819, -7.816], [-0.021, 0.006, -7.309], [-3.15, -0.022, -7.309], [-1.549, 2.737, -7.319], [-3.148, -0.008, -5.432], [-0.01, 0.004, -5.432], [-1.564, 2.73, -5.438], [-4.72, -0.908, -4.748], [-1.574, 4.54, -4.748], [-3.145, 1.818, -4.764], [-4.718, -0.908, -2.798], [-1.573, 4.54, -2.798], [-3.145, 1.816, -2.798], [-3.145, 0.0, -2.226], [0.0, 0.0, -2.226], [-1.573, 2.724, -2.226], [-3.145, 0.0, -0.334], [0.0, 0.0, -0.334], [-1.573, 2.724, -0.334], [-4.718, -0.908, 0.334], [-1.573, 4.54, 0.334], [-3.145, 1.816, 0.334], [-4.718, -0.908, 2.3], [-1.573, 4.54, 2.3], [-3.145, 1.816, 2.3], [-3.145, 0.0, 2.872], [0.0, 0.0, 2.872], [-1.573, 2.724, 2.872], [-3.146, 0.001, 4.762], [0.002, 0.006, 4.776], [-1.568, 2.725, 4.776], [-4.709, -0.901, 5.435], [-1.578, 4.547, 5.42], [-3.144, 1.81, 5.419], [-3.128, 0.011, 8.011], [-3.144, 1.798, 7.388], [-1.588, 4.551, 7.39], [-4.704, -0.899, 7.425], [0.001, 5.431, 7.922], [-1.589, 2.734, 7.921], [-1.602, 2.746, 9.798], [0.003, 5.415, 9.8], [-4.764, -0.93, 10.37], [-3.12, 0.017, 10.018], [-1.467, 4.489, 10.633], [-3.137, 1.934, 10.638], [-3.364, -0.145, 12.628], [-0.986, 1.22, 12.884], [-0.999, 3.934, 13.208], [-3.364, 2.587, 13.208], [-4.513, -0.812, 15.052], [-2.191, 0.53, 15.088], [-4.593, 1.873, 15.641], [-2.226, 3.221, 15.646], [-2.857, 0.138, 17.602], [-0.498, 1.501, 17.588], [-0.566, 4.183, 18.185], [-2.93, 2.824, 18.185], [-1.741, 0.783, 20.019], [0.62, 2.137, 20.017], [-1.69, 3.527, 20.62], [0.668, 4.887, 20.642]]}, "structure_relaxed_in_r2scan": {"lattice_angstrom": [[0.0, 5.448, 0.0], [-4.718, -2.724, 0.0], [2.58, 2.394, 37.93]], "species": ["Ta", "Ta", "Ir", "Ir", "Ir", "Ir", "Ta", "Ta", "N", "N", "N", "Ga", "Ga", "Ga", "N", "N", "N", "Al", "Al", "Al", "N", "N", "N", "Ga", "Ga", "Ga", "N", "N", "N", "Al", "Al", "Al", "N", "N", "N", "Ga", "Ga", "Ga", "N", "N", "N", "Al", "Al", "Al", "N", "N", "N", "Ga", "Ga", "Ga", "Al", "N", "N", "N", "Al", "Al", "N", "N", "Ga", "N", "Ga", "Ga", "Ta", "Ta", "Ir", "Ir", "Ir", "Ir", "Ta", "Ta", "Ta", "Ta", "Ir", "Ir", "Ir", "Ir", "Ta", "Ta"], "cartesian_positions_angstrom": [[-2.846, -0.772, -15.469], [-0.526, 0.651, -15.474], [-0.565, 3.312, -14.898], [-2.976, 1.916, -14.91], [-4.104, -1.491, -13.172], [-1.771, -0.08, -13.172], [-1.746, 2.63, -12.627], [-4.097, 1.266, -12.237], [-1.58, 2.72, -10.511], [-3.199, 0.113, -10.524], [-4.647, 2.621, -10.526], [-4.695, -0.959, -9.944], [-1.605, -0.863, -9.942], [-3.092, 1.846, -9.689], [0.003, 1.802, -7.929], [-1.587, -0.906, -7.928], [-3.136, 1.825, -7.792], [-0.024, 0.005, -7.317], [-3.15, -0.02, -7.317], [-1.544, 2.736, -7.314], [-3.147, -0.008, -5.422], [-0.007, 0.002, -5.423], [-1.563, 2.729, -5.422], [-4.718, -0.91, -4.754], [-1.573, 4.541, -4.754], [-3.144, 1.816, -4.772], [-4.718, -0.908, -2.798], [-1.573, 4.54, -2.798], [-3.145, 1.816, -2.798], [-3.145, 0.0, -2.226], [0.0, 0.0, -2.226], [-1.573, 2.724, -2.226], [-3.145, 0.0, -0.334], [0.0, 0.0, -0.334], [-1.573, 2.724, -0.334], [-4.718, -0.908, 0.334], [-1.573, 4.54, 0.334], [-3.145, 1.816, 0.334], [-4.718, -0.908, 2.3], [-1.573, 4.54, 2.3], [-3.145, 1.816, 2.3], [-3.145, 0.0, 2.872], [0.0, 0.0, 2.872], [-1.573, 2.724, 2.872], [-3.15, -0.003, 4.751], [-0.001, 0.001, 4.772], [-1.572, 2.722, 4.772], [-4.709, -0.903, 5.438], [-1.586, 4.546, 5.422], [-3.146, 1.801, 5.422], [-3.133, 0.007, 8.056], [-3.149, 1.789, 7.378], [-1.598, 4.551, 7.378], [-4.7, -0.896, 7.409], [-0.003, 5.428, 7.92], [-1.592, 2.732, 7.921], [-1.61, 2.76, 9.772], [0.012, 5.399, 9.771], [-4.813, -0.963, 10.393], [-3.131, 0.009, 10.066], [-1.426, 4.472, 10.664], [-3.132, 1.977, 10.662], [-3.4, -0.142, 12.512], [-0.994, 1.23, 12.885], [-1.055, 3.966, 13.224], [-3.376, 2.546, 13.218], [-4.539, -0.812, 15.047], [-2.239, 0.531, 15.084], [-4.649, 1.878, 15.65], [-2.272, 3.209, 15.659], [-3.001, 0.082, 17.559], [-0.639, 1.452, 17.534], [-0.713, 4.13, 18.15], [-3.075, 2.769, 18.147], [-1.862, 0.748, 19.964], [0.497, 2.106, 19.952], [-1.925, 3.436, 20.553], [0.433, 4.795, 20.581]]}}], "run_times": ["structure search with the learned potential PET-MAD (78 atoms): 705 s on 16 vCPUs (AMD EPYC).", "r²SCAN relaxation in our DFT code (78 atoms): 317 s on 16 vCPUs (AMD EPYC).", "r²SCAN single point in our DFT code (78 atoms): 217 s on 16 vCPUs (AMD EPYC)."]}